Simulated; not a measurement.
{"formula": "InP", "space_group": "F-43m", "property": "a dopant's or impurity's charge states, levels and formation energy", "of": {"defect": "Sb on In's site"}, "series": ["Guests on In's site in InP (F-43m)", "Sb on In's site in different crystals"], "results": {"r²SCAN+rVV10": {"method": {"name": "r²SCAN+rVV10 supercell at one k-point, searched from several starting structures in PBEsol, corrected for its size, and set against HSE06's band edges, with the energies of the states that are stable or nearly so from a larger supercell of 128 atoms at four k-points", "program": "VASP 6.6.1 for the supercells and the alignment of the band edges, and our DFT code for the host's permittivities, gap in HSE06 and competing phases, with our own scripts for the search, the relaxations and the size correction", "known_error": "As it's run here, against 16 measured levels of s and p elements on a site (12 in Si or Ge), this method was 0.09 eV off on average, or 7% of the gap (34% at worst), where guessing mid-gap is 31% off. That passed our mark. It gave no value for 2 more. The tests of the method as it's run here weren't blind: the calculation, and our rules for which values count, were refined after results on those cases had been seen, though nothing was fitted to them. Formation energies were checked only for 8 interstitial 3d metals in Si, and were 0.43 eV (16%) from measured ones on average, and mostly too low.", "formation_energies": "They are VASP's, all lowered by 0.03 eV, which is our DFT code's difference from it on single points at a charge of +2, each with its own elements. That is because VASP's PAW files here are lighter."}, "values": {"host_band_gap_in_HSE06_eV": 1.42, "stable_charges": [2, 1, 0], "transition_levels": [{"charges": "+2/+1", "above_valence_band_eV": 0.72, "below_conduction_band_eV": 0.69}, {"charges": "+1/0", "above_valence_band_eV": 1.15, "below_conduction_band_eV": 0.27}], "formation_energy_with_fermi_level_at_valence_band_top_eV": {"+2": -0.11, "+1": 0.62, "0": 1.76, "-1": 3.71}, "formation_energy_with_fermi_level_in_mid_gap_eV": 1.31, "growth_for_these_energies": {"favours_the_defect": "most", "chemical_potentials_from_elements_at_0_K_eV": {"Sb": 0.0, "In": -0.71}, "in_equilibrium_with": ["elemental P", "elemental Sb"]}, "unpaired_electrons": {"+2": 0, "+1": 1, "0": 0}, "capture_of_a_carrier": {"check_of_the_relaxation_energy": {"method": "r²SCAN+rVV10 in VASP, on its own structures, corrected for each cell's size", "in_the_first_supercell_at_one_k_point_eV": 0.3, "in_128_atoms_with_four_k_points_eV": 0.27}, "charge_before": 1, "captures": "hole", "zero_phonon_line_eV": 0.72, "relaxation_energy_eV": 0.3, "mean_phonon_energy_meV": 31, "huang_rhys_factor": 9.7, "classical_barrier_to_nonradiative_capture_eV": 0.15, "emission_peak_if_radiative_eV": 0.43, "emission_width_at_300_K_eV": 0.31}}, "bader_charges": {"method": "Bader's partition of r²SCAN+rVV10's density in our DFT code, on VASP's structures and spins, in units of e. They are usually much smaller than formal charges.", "by_the_cell's_charge": {"+2": {"guest": 0.88, "atom_that_it_replaces": 0.97, "nearest_neighbours": [{"element": "P", "count": 4, "mean_charge": -0.8, "in_the_perfect_crystal": -0.97}]}, "+1": {"guest": 0.8, "atom_that_it_replaces": 0.97, "nearest_neighbours": [{"element": "P", "count": 4, "mean_charge": -0.85, "in_the_perfect_crystal": -0.97}]}, "0": {"guest": 0.76, "atom_that_it_replaces": 0.97, "nearest_neighbours": [{"element": "P", "count": 4, "mean_charge": -0.92, "in_the_perfect_crystal": -0.97}]}}}, "second_code": {"method": "Our DFT code repeated the stable states in r²SCAN+rVV10 as single points on VASP's structures and spins, with its own PAW files and its own energies of the elements. It then searched each for a lower electronic state, with the spin free and the atoms held. The structures, the band edges, any change in a larger supercell and any hydrogen-like estimate are taken from the first calculation, so those aren't checked.", "levels_above_valence_band": {"(+2/+1)": {"VASP_eV": 0.72, "dft_eV": 0.75, "difference_as_percent_of_the_gap": 2.2}, "(+1/0)": {"VASP_eV": 1.15, "dft_eV": 1.15, "difference_as_percent_of_the_gap": -0.1}}, "formation_energy_from_the_elements_in_mid_gap": {"VASP_eV": 2.05, "dft_eV": 2.01, "difference_as_percent": -1.6}, "search_by_charge": {"+2": "It found no state more than 0.05 eV lower.", "+1": "It found no state more than 0.05 eV lower.", "0": "It found no state more than 0.05 eV lower."}}, "g0w0": {"method": "Our DFT code ran G₀W₀ from r²SCAN, without spin–orbit coupling, on the host's own cell, with a k-mesh of 4×4×4, and on the defect's closed shells, with the supercell's 54 sites and one k-point. A closed shell's quasiparticle gives the level with the atoms held, and our own code corrects that for the cell's size, taking its charge as a point. VASP's energy of the relaxation that follows is added where an electron leaves, and subtracted where one arrives. A level that takes several electrons at once is the mean of its steps. These levels weren't converged in the cell's size or checked against measurements, and a d or f level can depend strongly on the functional from which G₀W₀ starts.", "host's_gap_eV": 1.41, "levels": {"(+2/+1)": {"r²SCAN+rVV10's_level_as_percent_of_HSE06's_gap": 51, "G₀W₀'s_level_above_its_valence_band_eV": 0.81, "as_percent_of_its_gap": 57, "steps": [{"from_charge": 2, "to_charge": 1, "G₀W₀'s_level_with_the_atoms_held_eV": 1.02, "r²SCAN+rVV10's_relaxation_energy_eV": 0.3, "change_in_a_larger_supercell_eV": 0.09}]}, "(+1/0)": {"r²SCAN+rVV10's_level_as_percent_of_HSE06's_gap": 81, "G₀W₀'s_level_above_its_valence_band_eV": 1.18, "as_percent_of_its_gap": 84, "steps": [{"from_charge": 0, "to_charge": 1, "G₀W₀'s_level_with_the_atoms_held_eV": 0.72, "r²SCAN+rVV10's_relaxation_energy_eV": 0.37, "change_in_a_larger_supercell_eV": 0.09}]}}}}, "HSE06": {"method": {"name": "HSE06 supercell at one k-point, with the atoms relaxed from where r²SCAN+rVV10 left them after a search in PBEsol, and corrected for its size, with r²SCAN+rVV10's changes of energy in a larger supercell of 128 atoms at four k-points", "program": "Our DFT code, after the semilocal runs in VASP 6.6.1, with our own scripts for the search, the relaxations and the size correction", "known_error": "As it's run here, against 18 measured levels of s and p elements on a site (13 in Si or Ge), this method was 0.08 eV off on average, or 9% of the gap (36% at worst), and mostly too high, where guessing mid-gap is 32% off. That passed our mark. The tests of the method as it's run here weren't blind: the calculation, and our rules for which values count, were refined after results on those cases had been seen, though nothing was fitted to them."}, "values": {"host_band_gap_eV": 1.42, "stable_charges": [2, 1, 0], "transition_levels": [{"charges": "+2/+1", "above_valence_band_eV": 0.85, "below_conduction_band_eV": 0.57}, {"charges": "+1/0", "above_valence_band_eV": 1.19, "below_conduction_band_eV": 0.22}], "capture_of_a_carrier": {"check_of_the_relaxation_energy": {"method": "r²SCAN+rVV10 in VASP, on its own structures, corrected for each cell's size", "in_the_first_supercell_at_one_k_point_eV": 0.3, "in_128_atoms_with_four_k_points_eV": 0.27}, "charge_before": 1, "captures": "hole", "zero_phonon_line_eV": 0.85, "relaxation_energy_eV": 0.31, "mean_phonon_energy_meV": 32, "huang_rhys_factor": 9.8, "classical_barrier_to_nonradiative_capture_eV": 0.24, "emission_peak_if_radiative_eV": 0.54, "emission_width_at_300_K_eV": 0.32}}}, "DD-RSH-CAM": {"method": {"name": "DD-RSH-CAM supercell at one k-point, with the atoms relaxed from where r²SCAN+rVV10 left them after a search in PBEsol, and corrected for its size, with r²SCAN+rVV10's changes of energy in a larger supercell of 128 atoms at four k-points", "program": "Our DFT code, after the semilocal runs in VASP 6.6.1, with our own scripts for the search, the relaxations and the size correction", "known_error": "As it's run here, against 16 measured levels of s and p elements on a site (13 in Si or Ge), this method was 0.10 eV off on average, or 10% of the gap (42% at worst), and mostly too high, where guessing mid-gap is 31% off. That passed our mark. It gave no value for 2 more. The tests of the method as it's run here weren't blind: the calculation, and our rules for which values count, were refined after results on those cases had been seen, though nothing was fitted to them."}, "values": {"host_band_gap_eV": 1.45, "stable_charges": [2, 1, 0], "transition_levels": [{"charges": "+2/+1", "above_valence_band_eV": 0.92, "below_conduction_band_eV": 0.53}, {"charges": "+1/0", "above_valence_band_eV": 1.24, "below_conduction_band_eV": 0.21}], "capture_of_a_carrier": {"check_of_the_relaxation_energy": {"method": "r²SCAN+rVV10 in VASP, on its own structures, corrected for each cell's size", "in_the_first_supercell_at_one_k_point_eV": 0.3, "in_128_atoms_with_four_k_points_eV": 0.27}, "charge_before": 1, "captures": "hole", "zero_phonon_line_eV": 0.92, "relaxation_energy_eV": 0.31, "mean_phonon_energy_meV": 32, "huang_rhys_factor": 9.6, "classical_barrier_to_nonradiative_capture_eV": 0.31, "emission_peak_if_radiative_eV": 0.61, "emission_width_at_300_K_eV": 0.31}}}}, "formation_energy_from_the_elements_in_mid_gap": {"about": "The guest comes from its element at 0 K, and any atom that it replaces returns to its own, so no compound limits their chemical potentials. The Fermi level is in the middle of HSE06's gap, and each method has its own lowest charge there. The elements have r²SCAN's structures and magnetic orders in each method, but for weak moments and moves worth under 0.05 eV, and any change that r²SCAN found in a larger supercell is added in each. Unless it's noted otherwise, the r²SCAN and rev-vdW-DF2 values are VASP's, shifted by our DFT code's difference from it on single points in r²SCAN. The HSE06 value comes from the same code and supercells as its levels, with no dispersion forces. The rev-vdW-DF2 value comes from single points in VASP on r²SCAN's structures and spins, at each charge within 0.5 eV of the lowest in r²SCAN. HSE06's and rev-vdW-DF2's formation energies haven't been checked against measurements. The charge in mid-gap is +2 in r²SCAN+rVV10, +2 in HSE06, +1 in rev-vdW-DF2.", "r²SCAN+rVV10": {"program": "VASP, shifted towards our DFT code", "charge": 2, "energy_eV": 2.01}, "HSE06": {"program": "our DFT code", "charge": 2, "energy_eV": 1.91, "by_charge_with_fermi_level_at_valence_band_top_eV": {"+2": 0.5, "+1": 1.35, "0": 2.54}}, "rev-vdW-DF2": {"program": "VASP, shifted towards our DFT code", "charge": 1, "energy_eV": 1.75}, "agreement": {"on_the_sign": "they agree", "spread_eV": 0.26, "spread_as_percent_of_the_mean_size": 14}}, "explaining_quantities": {"about": "These are for the first supercell, and the charges that came out stable, except those whose energy is only an estimate. Each functional relaxes from the last one's structure, and stops once it's predicted to gain under 8 meV more (16 in r²SCAN, after its first step), so distances may be a few hundredths of an Å off its own minimum, or still the last one's. One k-point can split bonds that should be equal, by as much as 6% for a soft centre in a narrow gap, and so a splitting of that size doesn't show a real distortion. A guest's move off its site may be false too. Orbitals are Kohn–Sham ones at the supercell's one k-point, which misses the band edges, and count from that functional's own valence-band top with no correction for the cell's charge, so they aren't transition levels. The nearest atoms needn't all be bonded.", "host_band_edges_on_r²SCAN+rVV10's_structure_with_the_mean_potentials_aligned": {"r²SCAN+rVV10": {"valence_band_top_eV": 0.0, "conduction_band_bottom_eV": 1.06}, "HSE06": {"valence_band_top_eV": -0.24, "conduction_band_bottom_eV": 1.18}}, "host_static_permittivity_in_r²SCAN_principal_values": [12.5, 12.5, 12.5], "r²SCAN+rVV10": {"moments_and_shares": "within VASP's atomic spheres", "nearest_atoms_of_the_replaced_atom_Å": {"P": [2.54, 2.55, 2.55, 2.55]}, "by_charge": {"+2": {"no_atom_moved_in_this_functional": true, "nearest_atoms_Å": {"P": [2.53, 2.53, 2.53, 2.53]}, "guest_off_its_site_Å": 0.01, "largest_move_of_a_host_atom_Å": 0.07, "the_cell's_moment_μB": 0, "highest_filled_orbital": {"eV": -0.19, "percent_on_the_guest": 0}, "lowest_empty_orbital": {"eV": 0.93, "percent_on_the_guest": 24}}, "+1": {"nearest_atoms_Å": {"P": [2.59, 2.59, 2.64, 2.64]}, "guest_off_its_site_Å": 0.09, "largest_move_of_a_host_atom_Å": 0.14, "the_cell's_moment_μB": 1, "moment_on_the_guest_μB": 0.1, "highest_filled_orbital": {"eV": 0.58, "percent_on_the_guest": 24}, "lowest_empty_orbital": {"eV": 1.08, "percent_on_the_guest": 23}}, "0": {"nearest_atoms_Å": {"P": [2.62, 2.66, 2.68, 2.69]}, "largest_move_of_a_host_atom_Å": 0.33, "the_cell's_moment_μB": 0, "highest_filled_orbital": {"eV": 0.68, "percent_on_the_guest": 22}, "lowest_empty_orbital": {"eV": 1.83, "percent_on_the_guest": 22}}}}, "HSE06": {"moments_and_shares": "Hirshfeld's and Voronoi's, in our DFT code", "nearest_atoms_of_the_replaced_atom_Å": {"P": [2.54, 2.55, 2.55, 2.55]}, "by_charge": {"+2": {"no_atom_moved_in_this_functional": true, "nearest_atoms_Å": {"P": [2.53, 2.53, 2.53, 2.53]}, "guest_off_its_site_Å": 0.01, "largest_move_of_a_host_atom_Å": 0.07, "the_cell's_moment_μB": 0, "highest_filled_orbital": {"eV": -0.24, "percent_on_the_guest": 0}, "lowest_empty_orbital": {"eV": 1.44, "percent_on_the_guest": 15}}, "+1": {"nearest_atoms_Å": {"P": [2.57, 2.57, 2.62, 2.62]}, "guest_off_its_site_Å": 0.08, "largest_move_of_a_host_atom_Å": 0.13, "the_cell's_moment_μB": 1, "moment_on_the_guest_μB": 0.13, "highest_filled_orbital": {"eV": 0.74, "percent_on_the_guest": 16}, "lowest_empty_orbital": {"eV": 1.55, "percent_on_the_guest": 15}}, "0": {"nearest_atoms_Å": {"P": [2.6, 2.63, 2.67, 2.67]}, "largest_move_of_a_host_atom_Å": 0.31, "the_cell's_moment_μB": 0, "highest_filled_orbital": {"eV": 0.79, "percent_on_the_guest": 17}, "lowest_empty_orbital": {"eV": 2.31, "percent_on_the_guest": 19}}}}, "DD-RSH-CAM": {"moments_and_shares": "Hirshfeld's and Voronoi's, in our DFT code", "nearest_atoms_of_the_replaced_atom_Å": {"P": [2.54, 2.55, 2.55, 2.55]}, "by_charge": {"+2": {"no_atom_moved_in_this_functional": true, "nearest_atoms_Å": {"P": [2.53, 2.53, 2.53, 2.53]}, "guest_off_its_site_Å": 0.01, "largest_move_of_a_host_atom_Å": 0.07, "the_cell's_moment_μB": 0, "highest_filled_orbital": {"eV": -0.24, "percent_on_the_guest": 0}, "lowest_empty_orbital": {"eV": 1.55, "percent_on_the_guest": 15}}, "+1": {"nearest_atoms_Å": {"P": [2.56, 2.57, 2.62, 2.62]}, "guest_off_its_site_Å": 0.09, "largest_move_of_a_host_atom_Å": 0.12, "the_cell's_moment_μB": 1, "moment_on_the_guest_μB": 0.14, "highest_filled_orbital": {"eV": 0.76, "percent_on_the_guest": 16}, "lowest_empty_orbital": {"eV": 1.66, "percent_on_the_guest": 15}}, "0": {"nearest_atoms_Å": {"P": [2.59, 2.63, 2.66, 2.66]}, "largest_move_of_a_host_atom_Å": 0.33, "the_cell's_moment_μB": 0, "highest_filled_orbital": {"eV": 0.79, "percent_on_the_guest": 17}, "lowest_empty_orbital": {"eV": 2.37, "percent_on_the_guest": 19}}}}}, "structure": {"host": {"relaxed_in": "r²SCAN+rVV10", "relaxed_by": "our DFT code", "cell": {"a": 5.886}, "sites": [["In", "4a", 0, 0, 0], ["P", "4c", 0.25, 0.25, 0.25]], "starting_structure": "a measured one from the Crystallography Open Database"}, "defect_in_r²SCAN+rVV10": {"supercell_vectors_Å": [[-8.829, 0.0, 8.829], [0.0, 8.829, 8.829], [-8.829, 8.829, 0.0]], "the_16_nearest_atoms_from_the_guest_by_charge_Å": {"+2": [["P", 1.46, 1.44, 1.47], ["P", -1.47, 1.45, -1.46], ["P", 1.45, -1.47, -1.45], ["P", -1.45, -1.47, 1.46], ["In", 2.96, 0.04, -2.96], ["In", 2.96, 2.96, -0.05], ["In", -2.96, 0.04, 2.97], ["In", 0.04, 2.96, -2.97], ["In", -0.05, 2.96, 2.97], ["In", -0.06, -2.97, -2.96], ["In", 2.96, -2.98, 0.06], ["In", -2.97, -2.97, -0.05], ["In", 2.97, -0.07, 2.97], ["In", -2.98, 2.97, 0.05], ["In", -2.98, -0.06, -2.97], ["In", 0.06, -2.98, 2.97]], "+1": [["P", -1.47, 1.54, -1.47], ["P", 1.45, 1.58, 1.45], ["P", 1.54, -1.43, -1.59], ["P", -1.6, -1.43, 1.54], ["In", -0.02, -2.88, 2.95], ["In", 2.95, -2.88, -0.01], ["In", 2.93, 0.05, 2.93], ["In", -0.03, -2.89, -3.0], ["In", -3.0, -2.89, -0.03], ["In", -2.97, 0.05, -2.97], ["In", 2.94, 3.05, -0.06], ["In", -0.06, 3.05, 2.94], ["In", -3.02, 0.12, 2.98], ["In", 2.98, 0.12, -3.02], ["In", -2.97, 3.03, 0.03], ["In", 0.03, 3.03, -2.97]], "0": [["P", 1.28, 1.89, 1.28], ["P", -1.52, 1.58, -1.52], ["P", 1.41, -1.19, -1.95], ["P", -1.95, -1.19, 1.41], ["In", -0.32, -2.63, 2.75], ["In", 2.75, -2.63, -0.32], ["In", 2.73, 0.34, 2.73], ["In", -0.19, -2.65, -3.23], ["In", -3.23, -2.65, -0.19], ["In", -0.26, 3.29, 2.74], ["In", 2.74, 3.29, -0.26], ["In", 2.8, 0.37, -3.29], ["In", -3.29, 0.36, 2.81], ["P", 1.2, -4.0, 1.19], ["In", -3.09, 0.23, -3.09], ["In", -3.09, 3.15, -0.17]]}}}, "notes": {"on all the methods": ["Charges from +2 to −4 were calculated, in a supercell of 54 atoms whose images lie 12.5 Å apart. There, at one mean-value k-point, away from Γ, VASP relaxed 62 defect structures with PBEsol, and then, with r²SCAN+rVV10, the best at each charge that the defect held. A relaxation stops, often at its first step in the second functional, once it is predicted to gain under 4 meV more in the first or 8 meV in the second (16 after its first step), and that gain is counted. One that runs out of steps may have up to 50 meV left. The size correction (after Kumagai and Oba) uses a static permittivity of 12.5. Of the structures in PBEsol, 20 began from random distortions, at charges of +2, +1 and 0. Where PBEsol left other forms near the best there, the lowest few were relaxed in r²SCAN+rVV10 too. Last, nine in PBEsol began from the best structure of a nearby charge. That stage found no clearly lower state that is counted. Since the first supercell's size can decide between close structures, one more of them, at a charge of 0, was relaxed in r²SCAN+rVV10 in a larger one too. No clearly lower state came of that.", "Only the nearest neighbours are listed, so longer bonds may be left out.", "Every value leaves out spin–orbit coupling, which in r²SCAN+rVV10 narrows the host's gap by 0.03 eV (3%).", "The host was relaxed with its symmetry kept. On a coarser k-mesh that both codes took, VASP's gap with the supercell's PAW files differs from our DFT code's in HSE06 by −0.004 eV (−0.2%), and in DD-RSH-CAM by −0.016 eV (−1.1%).", "DD-RSH-CAM's share of exact exchange comes from the electronic permittivity in r²SCAN, and wasn't made self-consistent. Fitted to the screening in the random-phase approximation on r²SCAN's bands, its inverse range is 1.20 Å⁻¹.", "The search can still miss a lower structure. In 91 settled defects of a random sample, twelve further random starting structures at each charge that they held lowered the least energy at some Fermi level by over 0.1 eV in 11, in r²SCAN's first supercell. The median of those falls was 0.4 eV (17% of the gap), and the largest 1.9 eV. Counting unstable charges too, 27 of 424 states fell by over 0.1 eV. This record's values include no such further random structures.", "To scale any error here, 0.1 eV is 7.1% of this crystal's gap in HSE06. The tests and other runs of ours that the methods' notes cite mostly used earlier builds of the programs."], "on r²SCAN+rVV10": ["Aligned by the mean electrostatic potential, HSE06's valence-band top lies 0.24 eV below r²SCAN+rVV10's, and its conduction-band bottom 0.12 eV above r²SCAN+rVV10's, whose gap is 1.06 eV with the supercell's settings. Unless it is said below, a deep level stays put while those edges move, so its depth changes by that edge's shift.", "With r²SCAN+rVV10, VASP also relaxed the states that are stable or nearly so in a larger supercell, of 128 atoms whose images lie 16.6 Å apart, and corrected them likewise. That changed their energies by −0.04 eV at +2, +0.05 eV at +1 and +0.14 eV at 0. In that cell they and the perfect crystal were last relaxed with four k-points in place of one, which by itself changed their energies by up to 0.05 eV. The results include those changes, while the structures and the relaxation that follows a capture are the first cell's. Any other charge takes the change of the nearest one that was repeated. Counting from the valence-band top, the first cell alone gave (+2/+1) at 0.63 eV; (+1/0) at 1.06 eV.", "At a charge of +2, it has 4 P at 2.53 Å, where In had 4 P at 2.55 Å. At a charge of +1, with one unpaired electron and 73% of the atoms' spin on three P and one Sb, it has 4 P at 2.59 to 2.64 Å, where In had 4 P at 2.55 Å. At a charge of 0, it has 4 P at 2.62 to 2.69 Å, where In had 4 P at 2.55 Å, and lies 0.4 Å off the site.", "At a charge of +1 the defect can capture a hole from the valence-band top, which frees 0.72 eV. The atoms then move, by 2.5 amu^½ Å in mass-weighted distance, and give 0.30 eV to phonons, so the emission peaks at 0.43 eV. Of that relaxation, 0.04 eV is the correction for the cell's size, mostly for the ions' polarisation beyond it. The motion and its forces are only those within the cell. By the forces that set off that motion, the phonons' mean energy is 31 meV, and so the Huang–Rhys factor is 9.7. That makes the band 0.22 eV wide at half its height in the cold, and 0.31 eV at 300 K. The two states' parabolas cross 0.15 eV up, which is the classical barrier to capture without light. Any error in HSE06's gap passes into these energies. Stiff modes rule the phonons' mean energy, so the Huang–Rhys factor is a lower bound. In our tests of an earlier version of this method in GaN, emission peaks were 0.15 to 0.9 eV too low, or 4 to 26% of its gap.", "These further numbers aren't settled. At a charge of +1 the search for a trapped electron found one that is bound by 0.90 eV, but only 23% of it lies on its leading atom. The distortion that traps the electron costs 0.30 eV, so that its light would peak at 0.22 eV.", "With the Fermi level at the valence-band top, the formation energy is 6.03 eV at a charge of −2, 8.38 eV at −3 and 10.35 eV at −4. By these runs those charges are never stable, and in a larger cell the defect may not keep them.", "With the Fermi level less than 0.05 eV above the valence-band top its energy is below zero, so it would form until it had pushed the Fermi level back.", "The chemical potentials rest on energies at 0 K in r²SCAN+rVV10, by our DFT code, of the elements, the host and any competing phases, each relaxed within its symmetry and searched for lower magnetic states in small cells. Those phases were picked from lists of known and predicted crystals by earlier calculations and learned potentials' estimates, so one may have been missed. Unmeasured cells that seem to be only the host with a little of the guest weren't counted."], "on HSE06": ["Our DFT code then relaxed the perfect cell and seven of the defect's structures in HSE06, on the same lattice but without dispersion forces. The perfect cell's atoms hardly moved. The valence-band top is the perfect cell's highest level, moved by HSE06's step from its k-point to the true top, and the gap of 1.4 eV is HSE06's by our DFT code.", "At each structure's end our DFT code searched for a lower electronic state, with the net spin free. The atoms were held in that search, so it can miss a state that is lower only once they have moved. For the states that count it found none more than 0.03 eV lower.", "With r²SCAN+rVV10, VASP also relaxed the states that are stable or nearly so in a larger supercell, of 128 atoms whose images lie 16.6 Å apart, and corrected them likewise. That changed their energies by −0.04 eV at +2, +0.05 eV at +1 and +0.14 eV at 0. In that cell they and the perfect crystal were last relaxed with four k-points in place of one, which by itself changed their energies by up to 0.05 eV. HSE06 wasn't run in that cell, and its energies at those charges are given the same changes. Any other charge takes the change of the nearest one that was repeated.", "As the Fermi level rises through the gap, the defect's charge goes from +2 to +1, then 0. (+2/+1) lies 0.85 eV above the valence-band top and 0.57 eV below the conduction-band bottom. (+1/0) lies 1.19 eV above the valence-band top and 0.22 eV below the conduction-band bottom. No negative state was found to be stable in the gap.", "Counting from the valence-band top, the study from r²SCAN+rVV10's energies, in the same gap, has (+2/+1) at 0.72 eV; (+1/0) at 1.15 eV.", "At a charge of +2, it has 4 P at 2.53 Å, where In had 4 P at 2.55 Å. At a charge of +1, with one unpaired electron and 63% of the atoms' spin on three P and one Sb, it has 4 P at 2.57 to 2.62 Å, where In had 4 P at 2.55 Å. At a charge of 0, it has 4 P at 2.60 to 2.67 Å, where In had 4 P at 2.55 Å, and lies 0.4 Å off the site.", "The defect's own relaxation in HSE06 gained 0.00 eV at +2, 0.00 eV at +1, 0.01 eV at 0, 0.02 eV at −1, 0.01 eV at −2, 0.03 eV at −3 and 0.01 eV at −4.", "At a charge of +1 the defect can capture a hole from the valence-band top, which frees 0.85 eV. The atoms then move, by 2.5 amu^½ Å in mass-weighted distance, and give 0.31 eV to phonons, so the emission peaks at 0.54 eV. Of that relaxation, 0.04 eV is the correction for the cell's size, mostly for the ions' polarisation beyond it. The motion and its forces are only those within the cell. By the forces that set off that motion, the phonons' mean energy is 32 meV, and so the Huang–Rhys factor is 9.8. That makes the band 0.23 eV wide at half its height in the cold, and 0.32 eV at 300 K. The two states' parabolas cross 0.24 eV up, which is the classical barrier to capture without light. Any error in HSE06's gap passes into these energies. Stiff modes rule the phonons' mean energy, so the Huang–Rhys factor is a lower bound. This hybrid's light, as it's calculated here, wasn't checked against measurement."], "on DD-RSH-CAM": ["Our DFT code then relaxed the perfect cell and seven of the defect's structures in DD-RSH-CAM, on the same lattice but without dispersion forces. The perfect cell's atoms hardly moved. The valence-band top is the perfect cell's highest level, moved by DD-RSH-CAM's step from its k-point to the true top, and the gap of 1.5 eV is DD-RSH-CAM's by our DFT code. DD-RSH-CAM's share of exact exchange falls from 100% at short range to 10% at long range, which is the inverse of the crystal's electronic permittivity, and is half way between at 0.4 Å.", "At each structure's end our DFT code searched for a lower electronic state, with the net spin free. The atoms were held in that search, so it can miss a state that is lower only once they have moved. For the states that count it found none more than 0.03 eV lower.", "With r²SCAN+rVV10, VASP also relaxed the states that are stable or nearly so in a larger supercell, of 128 atoms whose images lie 16.6 Å apart, and corrected them likewise. That changed their energies by −0.04 eV at +2, +0.05 eV at +1 and +0.14 eV at 0. In that cell they and the perfect crystal were last relaxed with four k-points in place of one, which by itself changed their energies by up to 0.05 eV. DD-RSH-CAM wasn't run in that cell, and its energies at those charges are given the same changes. Any other charge takes the change of the nearest one that was repeated.", "As the Fermi level rises through the gap, the defect's charge goes from +2 to +1, then 0. (+2/+1) lies 0.92 eV above the valence-band top and 0.53 eV below the conduction-band bottom. (+1/0) lies 1.24 eV above the valence-band top and 0.21 eV below the conduction-band bottom. No negative state was found to be stable in the gap.", "Counting from the valence-band top, the study from r²SCAN+rVV10's energies, in HSE06's gap of 1.4 eV, has (+2/+1) at 0.72 eV; (+1/0) at 1.15 eV. That puts (+2/+1) 0.69 eV and (+1/0) 0.27 eV below HSE06's conduction-band bottom.", "At a charge of +2, it has 4 P at 2.53 Å, where In had 4 P at 2.55 Å. At a charge of +1, with one unpaired electron and 62% of the atoms' spin on three P and one Sb, it has 4 P at 2.56 to 2.62 Å, where In had 4 P at 2.55 Å. At a charge of 0, it has 4 P at 2.59 to 2.66 Å, where In had 4 P at 2.55 Å, and lies 0.4 Å off the site.", "The defect's own relaxation in DD-RSH-CAM gained 0.00 eV at +2, 0.01 eV at +1, 0.01 eV at 0, 0.01 eV at −1, 0.01 eV at −2, 0.02 eV at −3 and 0.01 eV at −4.", "At a charge of +1 the defect can capture a hole from the valence-band top, which frees 0.92 eV. The atoms then move, by 2.6 amu^½ Å in mass-weighted distance, and give 0.31 eV to phonons, so the emission peaks at 0.61 eV. Of that relaxation, 0.05 eV is the correction for the cell's size, mostly for the ions' polarisation beyond it. The motion and its forces are only those within the cell. By the forces that set off that motion, the phonons' mean energy is 32 meV, and so the Huang–Rhys factor is 9.6. That makes the band 0.23 eV wide at half its height in the cold, and 0.31 eV at 300 K. The two states' parabolas cross 0.31 eV up, which is the classical barrier to capture without light. Any error in DD-RSH-CAM's gap passes into these energies. Stiff modes rule the phonons' mean energy, so the Huang–Rhys factor is a lower bound. This hybrid's light, as it's calculated here, wasn't checked against measurement."]}, "run_times": ["HSE06 single point, with a search for lower states, in our DFT code (54 atoms): 141 s on 8 vCPUs (AMD EPYC).", "HSE06 relaxation, with a search for lower states, in our DFT code (54 atoms): 51 s on 8 vCPUs (AMD EPYC).", "HSE06 band edges of the host in our DFT code (2 atoms): 5 s on 16 vCPUs (AMD EPYC).", "HSE06 relaxation, with a search for lower states, in our DFT code, 7 runs (54 atoms): 10 to 20 s each on one H200.", "DD-RSH-CAM single point, with a search for lower states, in our DFT code (54 atoms): 185 s on 8 vCPUs (AMD EPYC).", "DD-RSH-CAM relaxation, with a search for lower states, in our DFT code (54 atoms): 76 s on 8 vCPUs (AMD EPYC).", "DD-RSH-CAM band edges of the host in our DFT code (2 atoms): 6 s on 16 vCPUs (AMD EPYC).", "DD-RSH-CAM relaxation, with a search for lower states, in our DFT code, 7 runs (54 atoms): 15 to 46 s each on one H200.", "HSE06 single point, with a search for lower states, in our DFT code (54 atoms): 12 s on one H200.", "DD-RSH-CAM single point, with a search for lower states, in our DFT code (54 atoms): 10 s on one H200.", "HSE06 single point of a reference in our DFT code, 2 runs (1 to 2 atoms): 15 to 18 s each on 8 vCPUs (AMD EPYC).", "r²SCAN+rVV10 single point, with a search for lower states, in our DFT code, 4 runs (54 atoms): 26 to 58 s each on 8 vCPUs (AMD EPYC).", "r²SCAN+rVV10 single point of a reference in our DFT code, 2 runs (1 to 2 atoms): 3 to 5 s each on 8 vCPUs (AMD EPYC, Intel Xeon).", "G₀W₀ of the host in our DFT code (2 atoms): 5 s on 16 vCPUs (AMD EPYC).", "G₀W₀ of a doped supercell in our DFT code, 2 runs (54 atoms): 173 to 210 s each on 16 vCPUs (AMD EPYC)."]}